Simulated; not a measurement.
{"property": "core-level binding energies and their shifts (XPS)", "surface": "β-Si₃N₄(0001) with 6.0 F and 6.0 NH per nm²", "species": "The face's own top atoms, with nothing added.", "structure_from": "r²SCAN+rVV10 in our DFT code relaxed it.", "series": ["Core levels of β-Si₃N₄(0001), changing how the surface is ended"], "slab": "The slab was cut from the bulk crystal, with five atomic planes. Its lowest layers are held at the bulk's places, and their cut bonds are capped with H. Its top was annealed with the learned potential PET-MAD-S 1.6, and r²SCAN+rVV10 then chose among several forms. Here its cell has 45 Si, 60 N, 27 H and 9 F in all, on 1.50 nm². The crystal's own narrow channels run straight through the slab, to its held back. Its lowest empty level lies at its back.", "definition": "A binding energy is the energy that takes one electron out of that atom's core shell, with the other electrons relaxed and the nuclei held, as in the main line of an X-ray photoelectron spectrum (XPS). It counts from the clean face's vacuum level, with the substrate's own lines held where they are on the clean face, as spectra are aligned in practice. A measured spectrum counts from the sample's Fermi level, and so lies several eV lower, so it's the distances between the lines here, the substrate's included, that compare with one. A shift is this line less the other, so that a positive one is a higher binding energy. Its initial-state part is the change in the depth of the shell's Kohn–Sham level without a hole, and its final-state part is the rest, which is negative where the hole is better screened. Satellites, multiplets and vibrations are left out.", "method": "Plane-wave PAW DFT in VASP 6.6.1, in r²SCAN, HSE06 and PBEsol, all on that one structure, with a cutoff of 450 eV, real-space projectors, Gaussian smearing of 0.05 eV, the Γ point, and the Coulomb kernel cut off across the vacuum. The PAW files are Si_GW, N_GW, H and F. Each energy is the difference of two self-consistent total energies, with and without the hole (ΔSCF). The hole is spherical and has no spin, and the rest of the core is frozen. The runs have no spin. The electron leaves the slab. Our own classical correction turns the thin slab, with a hole in every cell, into a thick solid with one hole. It treats the hole as a charge in a layered dielectric (after Komsa and Pasquarello, Phys. Rev. Lett. 110, 095505, 2013), whose permittivity is the slab's own answer to a field in r²SCAN. With a hole the bands' fillings are held, with few or no empty bands, so VASP's warnings of too few bands and of their order are expected. The energy is minimised until a step gains under 3 meV, or for at most 16 steps (twice, if those still gain over 30), in PBEsol from the ground state's orbitals, and then in each other functional from the last one's. That aims at the state which grows out of the ground state, though where the hole pulls an empty level down, electrons can drift into it. Charges are Bader's, from critic2, and count the hole's own. They're only a rough guide to a shift, since a hole makes its atom's basin swell, and the border between two atoms of one element moves easily. A bond here is a distance within about 0.4 Å of the sum of two covalent radii.", "scale": "The calculation gives only differences, so each functional is made to match one measured line of each element, which no shift depends on: F 1s at 694.31 eV in HF gas (as given by Beach, 1985); Si 2p3/2 at 107.1 eV in SiH4 gas (our estimate from the 107.3 eV that Ozaki et al., 2016 give for Si 2p, which we take for the doublet's centre); N 1s at 405.52 eV in NH3 gas (as given by Jana and Herbert, 2023).", "known_errors": "Our lab check was on OH, water and small molecules on oxides, half of them on TiO₂. r²SCAN missed 14 measured shifts between two lines of one element in one sample by 0.30 eV on average, or 11% of their mean size (HSE06 by 0.31 eV and PBEsol by 0.29 eV), and by 1.1 at most, and had the right sign in 14 of the 14 of 0.2 eV or more. It missed 4 distances between lines of unlike elements by 0.34 eV on average, or 0.16% (HSE06 by 0.26 eV and PBEsol by 0.53 eV), and by 0.5 at most. That met our own marks. It had no case like this one, with such a species on this sort of substrate, so these values' errors may be larger. On the molecules by which we chose the PAW files, r²SCAN's shifts differed on average from those of all-electron PySCF, whose whole core relaxes, by 0.03 eV for F (3%; 8 molecules; 0.01 eV in the final-state part alone), 0.18 eV for Si (7%; 6 molecules; 0.11 eV in the final-state part alone) and 0.04 eV for N (1%; 8 molecules; 0.02 eV in the final-state part alone). In tests on a few insulators and semiconductors, a line moved by 0.03 eV on average and 0.16 at most with the holes twice as far apart, at the same coverage (21 holes, in PBEsol); by 0.03 eV on average and 0.10 at most with a thicker slab (9 holes, in PBEsol); by 0.01 eV on average and 0.08 at most with a finer k-mesh (15 holes, in PBEsol); by 0.03 eV on average and 0.13 at most with a cutoff of 600 eV and exact projectors (9 holes, in r²SCAN). Between our thin slabs of one compound, the distance of the substrate's own lines from each other varies by up to about 0.4 eV (0.7 in SrTiO₃). A line also depends on its structure: bonds 0.02 Å shorter moved one molecule's Hf 4f by 0.22 eV.", "substrate": {"about": "Its own lines are of a hole on one atom near the clean slab's middle, which is only 4 Å under its outermost atoms, moved by their initial-state shifts to the mean of that element's atoms there.", "binding_energy_eV": {"Si 2p3/2": {"r²SCAN": 106.79, "HSE06": 106.86, "PBEsol": 106.63}, "N 1s": {"r²SCAN": 402.71, "HSE06": 402.8, "PBEsol": 402.81}}, "standard_deviation_of_those_atoms'_levels_in_r²SCAN_eV": {"Si": 0.01, "N": 0.11}, "electronic_permittivity_in_the_slab's_middle_in_r²SCAN": 4.0}, "lines": [{"line": "F 1s", "atom": "F1", "which_is": "F bonded to Si", "atoms_like_it_with_itself": 9, "bond_lengths_ang": {"Si": [1.59]}, "height_over_the_clean_face's_outermost_heavy_atom_ang": 0.0, "binding_energy_eV": {"r²SCAN": 691.83, "HSE06": 691.78, "PBEsol": 691.75}, "in_r²SCAN": {"bader_charge_without_and_with_the_hole_e": [-0.86, -0.03], "correction_for_the_hole's_images_already_included_eV": 2.0}}, {"line": "Si 2p3/2", "atom": "Si2", "which_is": "Si bonded to F and 3 N", "atoms_like_it_with_itself": 9, "bond_lengths_ang": {"F": [1.59], "N": [1.69, 1.71, 1.72]}, "height_over_the_clean_face's_outermost_heavy_atom_ang": -1.3, "binding_energy_eV": {"r²SCAN": 107.45, "HSE06": 107.52, "PBEsol": 107.25}, "shifts": [{"from": "the substrate's own line", "eV": {"r²SCAN": 0.66, "HSE06": 0.66, "PBEsol": 0.63}, "initial-state_part_in_r²SCAN_eV": 0.2, "final-state_part_in_r²SCAN_eV": 0.46}], "in_r²SCAN": {"bader_charge_without_and_with_the_hole_e": [3.14, 3.22], "correction_for_the_hole's_images_already_included_eV": 1.88}}, {"line": "N 1s", "atom": "N3", "which_is": "N bonded to H and 2 Si", "atoms_like_it_with_itself": 9, "bond_lengths_ang": {"H": [1.01], "Si": [1.69, 1.71]}, "height_over_the_clean_face's_outermost_heavy_atom_ang": -1.3, "binding_energy_eV": {"r²SCAN": 403.27, "HSE06": 403.33, "PBEsol": 403.31}, "shifts": [{"from": "the substrate's own line", "eV": {"r²SCAN": 0.56, "HSE06": 0.53, "PBEsol": 0.51}, "initial-state_part_in_r²SCAN_eV": 0.1, "final-state_part_in_r²SCAN_eV": 0.46}], "in_r²SCAN": {"bader_charge_without_and_with_the_hole_e": [-1.98, -1.57], "correction_for_the_hole's_images_already_included_eV": 1.88}}, {"line": "Si 2p3/2", "atom": "Si4", "which_is": "Si bonded to 4 N", "atoms_like_it_with_itself": 9, "bond_lengths_ang": {"N": [1.71, 1.73, 1.74, 1.74]}, "height_over_the_clean_face's_outermost_heavy_atom_ang": -2.7, "binding_energy_eV": {"r²SCAN": 106.91, "HSE06": 106.97, "PBEsol": 106.75}, "why_no_shift": "In this thin slab it's one of the atoms that set the substrate's own line.", "in_r²SCAN": {"bader_charge_without_and_with_the_hole_e": [3.09, 3.08], "correction_for_the_hole's_images_already_included_eV": 1.79}}, {"line": "N 1s", "atom": "N5", "which_is": "N bonded to 3 Si", "atoms_like_it_with_itself": 3, "bond_lengths_ang": {"Si": [1.71, 1.71, 1.71]}, "height_over_the_clean_face's_outermost_heavy_atom_ang": -1.1, "binding_energy_eV": {"r²SCAN": 402.82, "HSE06": 402.89, "PBEsol": 402.91}, "shifts": [{"from": "the substrate's own line", "eV": {"r²SCAN": 0.11, "HSE06": 0.1, "PBEsol": 0.11}, "initial-state_part_in_r²SCAN_eV": -0.1, "final-state_part_in_r²SCAN_eV": 0.21}], "in_r²SCAN": {"bader_charge_without_and_with_the_hole_e": [-2.31, -1.71], "correction_for_the_hole's_images_already_included_eV": 1.89}}, {"line": "N 1s", "atom": "N6", "which_is": "N bonded to 3 Si", "atoms_like_it_with_itself": 12, "bond_lengths_ang": {"Si": [1.72, 1.73, 1.73]}, "height_over_the_clean_face's_outermost_heavy_atom_ang": -2.7, "binding_energy_eV": {"r²SCAN": 402.74, "HSE06": 402.82, "PBEsol": 402.83}, "why_no_shift": "In this thin slab it's one of the atoms that set the substrate's own line.", "in_r²SCAN": {"bader_charge_without_and_with_the_hole_e": [-2.32, -1.72], "range_of_the_like_atoms'_initial-state_shifts_from_this_one_eV": [-0.13, 0.0], "correction_for_the_hole's_images_already_included_eV": 1.79}}], "agreement_of_the_functionals": {"shifts_whose_sign_they_agree_on": 2, "shifts_whose_sign_they_disagree_on": 0, "other_shifts_within_0.1_eV_of_zero_in_one_or_more": 1, "their_mean_span": "0.03 eV, or 7% of the shifts' mean size"}, "structure": {"about": "In Å, with z along the outward normal. The atoms with lines are numbered, and the slab's nearest atoms follow.", "cell_ang": [[13.158, 0.0, 0.0], [-6.579, 11.395, 0.0], [0.0, 0.0, 19.0]], "atoms": ["F1 0.00 0.00 0.00", "Si2 -9.38 -6.45 -1.27", "N3 -6.31 1.43 -1.31", "Si4 -8.26 -1.27 -2.68", "N5 -2.15 -1.07 -1.12", "N6 -8.93 0.33 -2.72", "H -6.28 0.91 -0.44", "Si -0.46 -0.84 -1.27", "F -8.88 -7.27 0.00", "Si -7.04 2.96 -1.27", "N -11.06 -6.32 -1.31", "Si -5.85 0.52 -2.68", "Si -2.80 -2.65 -1.27", "Si -3.20 0.28 -1.27", "N -8.73 -4.87 -1.12", "N -8.82 -2.13 -1.31", "N -8.93 -7.27 -2.72", "Si -9.38 1.14 -1.27", "Si -9.41 1.14 -4.16", "N -8.75 -2.08 -4.15", "N -6.54 -1.07 -2.58", "H -11.53 1.52 -0.44", "H -8.38 -1.84 -0.44", "H -11.53 -6.08 -0.44", "F -2.30 -3.47 0.00", "F -4.16 0.25 0.00", "H -1.80 1.96 -0.44", "N 0.03 -0.04 -2.72", "N 0.27 -2.37 -1.31", "F -8.88 0.33 0.00"]}, "run_times": ["the ground state of a slab in VASP, in PBEsol and then r²SCAN and then HSE06, with its answer to a field (141 atoms): 999 s on 16 vCPUs (AMD EPYC).", "a core hole of a slab in VASP, in PBEsol and then r²SCAN and then HSE06, 8 runs (141 atoms): 826 to 2,126 s each on 16 vCPUs (AMD EPYC, Intel Xeon)."]}